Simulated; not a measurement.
{"formula": "RhPd5Au6", "space_group": "Immm", "property": "relaxed structure and formation energy", "method": {"name": "r²SCAN", "program": "our DFT code", "known_error": "On alloys and other crystals with few anions or none in our tests, it missed measured formation enthalpies by 0.05 eV per atom and volumes by 1.5% on average. Its competing phases and elements may have used any of our builds. Put on one zero, their energies agreed within 0.13 meV per atom in nine of ten, but about one magnetic run in fifty ended in another state."}, "notes": ["A learned potential took the relaxation's first steps, and DFT finished it. No distortion of lower symmetry was looked for, except any that an order of spins or orbitals brings, so the crystal may be unstable against one.", "The values with spin–orbit coupling rest on a further run, with no atom moved and the spins started along c. All the others leave it out. In our tests on six compounds, our DFT code and VASP differed by 0.01 eV per atom on average in the coupling's effect on the formation energy.", "The hull is built from a list of measured and predicted phases of these elements, in the same method. Most of those were relaxed by a learned potential and then loosely by DFT, which in a few left the potential's cell as it was.", "In our tests the cohesive energies of 22 transition metals missed by 0.4 eV per atom on average, and a compound carries its elements' errors in proportion.", "The states at the Fermi level are averaged over about 0.1 eV.", "A label such as Pd1 counts that element's sites, in the structure's order.", "The formation energy is relative to fcc Rh, fcc Pd (ferromagnetic in r²SCAN, unlike the real metal; the moments lower that metal by about 10 meV per Pd atom) and fcc Au.", "Our list of phases has no other structure of this formula, so none was compared.", "The magnetic orders were compared without spin–orbit coupling, which is strong on Rh, and can change which is lowest.", "r²SCAN can give a metal moments that are too large, or that the real one lacks, and can choose the wrong order."], "structure": {"cell": {"a": 4.023, "b": 7.936, "c": 12.092}, "sites": [["Rh", "2a", 0, 0, 0], ["Pd", "2d", 0.5, 0, 0.5], ["Pd", "4i", 0, 0, 0.333], ["Pd", "4j", 0.5, 0, 0.1645], ["Au", "4h", 0, 0.2497, 0.5], ["Au", "8l", 0, 0.2496, 0.1664]], "relaxed_in": "r²SCAN", "before_relaxation": {"source": "a calculated one from the Alexandria database", "space_group": "Immm", "cell": {"a": 4.029, "b": 8.077, "c": 12.206}, "sites": [["Rh", "2a", 0, 0, 0], ["Pd", "2d", 0.5, 0, 0.5], ["Pd", "4i", 0, 0, 0.3325], ["Pd", "4j", 0.5, 0, 0.1639], ["Au", "4h", 0, 0.2495, 0.5], ["Au", "8l", 0, 0.2501, 0.1665]]}}, "values": {"formation_energy_eV_per_atom": -0.027, "energy_above_hull_meV_per_atom": 74, "cohesive_energy_eV_per_atom": 3.9, "band_gap_eV": 0.0, "states_at_fermi_level_per_eV_per_atom": 0.73, "unenhanced_sommerfeld_coefficient_mJ_per_K2_per_mol_of_atoms": 1.72, "density_g_per_cm3": 15.63, "volume_Å3_per_atom": 16.09, "magnetic_order": "ferromagnetic", "kind_of_order_is_decided_in_this_method": true, "net_moment_μB_per_formula_unit": 1.56, "formation_energy_with_spin_orbit_eV_per_atom": -0.039, "band_gap_with_spin_orbit_eV": 0.0, "states_at_fermi_level_with_spin_orbit_per_eV_per_atom": 0.75, "dimensions_of_bonding": 3, "is_polar": false, "nearest_neighbours_Å": {"Pd–Au": 2.81, "Rh–Au": 2.82}, "neighbours": {"Rh": "8 Au (4 at 2.82 and 4 at 2.83 Å) and 4 Pd at 2.83 Å [cuboctahedron]", "Pd1": "8 Au (4 at 2.82 and 4 at 2.83 Å) and 4 Pd at 2.85 Å [cuboctahedron]", "Pd2": "8 Au (2 at 2.82 and 6 at 2.83 Å) and 4 Pd (2 at 2.85 and 2 at 2.86 Å) [cuboctahedron]", "Pd3": "8 Au (2 at 2.81, 4 at 2.82 and 2 at 2.85 Å), 2 Rh at 2.83 Å and 2 Pd at 2.86 Å [cuboctahedron]", "Au1": "6 Pd (2 at 2.81, 2 at 2.82 and 2 at 2.83 Å), 2 Rh at 2.83 Å and 4 Au at 2.85 Å [cuboctahedron]", "Au2": "7 Pd (3 at 2.82, 3 at 2.83 and 1 at 2.85 Å), 1 Rh at 2.82 Å and 4 Au at 2.85 Å [cuboctahedron]"}, "lowest_mixture_of_other_formulas": [{"formula": "PdAu", "space_group": "I4_1/amd", "share_of_atoms": 0.611, "formation_energy_eV_per_atom": -0.111, "structure_is_from": "our own calculations"}, {"formula": "Pd4Au7", "space_group": "P-1", "share_of_atoms": 0.306, "formation_energy_eV_per_atom": -0.107, "structure_is_by_analogy": true}, {"formula": "Rh", "share_of_atoms": 0.083}], "energy_above_that_mixture_meV_per_atom": 74}, "run_times": {"relaxation_and_ground_state": ["The learned potential PET-MAD, first guess at the structure, which DFT may not use (12 atoms): 12 s on 4 vCPUs (AMD EPYC).", "Our DFT code, r²SCAN single point, 4 runs (12 atoms): from 8 s (189 k-points, light settings) to 21 s (48 k-points, spin-polarised) on 4 vCPUs, summing to 62 s.", "Our DFT code, r²SCAN single point, 9 runs (spin-polarised): from 10 s (12 atoms, 320 k-points, light settings) to 1.9 min (48 atoms, 96 k-points, light settings) on 16 vCPUs, summing to 6.4 min.", "Our DFT code, r²SCAN relaxation (12 atoms, 189 k-points, spin-polarised, 6 steps): 30 s on 16 vCPUs (Intel Xeon).", "Our DFT code, r²SCAN single point with band energies (12 atoms, 576 k-points, bands at 193 k-points, spin-polarised): 54 s on 16 vCPUs (Intel Xeon).", "Our DFT code, r²SCAN single point with density of states (12 atoms, 128 k-points, 1,024-point k-mesh for the density of states, spin-polarised): 35 s on 16 vCPUs (Intel Xeon).", "Our DFT code, r²SCAN+SOC single point with density of states (12 atoms, 128 k-points, 1,024-point k-mesh for the density of states): 64 s on 16 vCPUs (Intel Xeon).", "Together these used 2.6 vCPU-hours."]}}